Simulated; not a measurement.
{"formula": "BaYMgNbO6", "space_group": "P1", "property": "second-order optical susceptibility", "method": {"name": "r²SCAN perturbation theory to third order, for the electrons at low frequency with the ions held", "program": "The DFT code, with our own scripts for the figures over directions", "known_error": "In our tests on 17 crystals with gaps over 1.5 eV in r²SCAN, a main entry was typically 15% from the one measured with infrared light and at worst 3 times it, in NaNO₂, and small entries were far rougher."}, "notes": ["The response has local fields but no excitons, and keeps r²SCAN's own gap, which is about 4.0 eV on its k-mesh, though a mesh can miss the band edges.", "d is half of χ⁽²⁾, in Voigt's notation with x along a and y in the plane of a and b. Symmetry, and Kleinman's at low frequency, gives the entries that aren't listed, and all change sign in the inverted crystal.", "A powder's d is Kurtz and Perry's root mean square over orientations, which ignores phase matching. The largest d is a size, without its sign.", "The remaining notes are on the crystal's structure and ground state.", "In a wide-gap oxide of Ti, V, Nb, Ta, Mo or W, the gap in r²SCAN is typically 0 to 15% below the measured edge of absorption, by our tests."], "structure": {"cell": {"a": 5.632, "b": 5.629, "c": 5.639, "alpha": 90.72, "beta": 118.94, "gamma": 119.8}, "sites": [["Ba", "1a", 0, 0, 0], ["Y", "1a", 0.003, 0.5294, 0.4745], ["Mg", "1a", 0.5039, 0.2551, 0.7528], ["Nb", "1a", 0.5042, 0.7502, 0.2547], ["O", "1a", 0.0132, 0.5259, 0.0676], ["O", "1a", 0.4436, 0.901, 0.9331], ["O", "1a", 0.4495, 0.5404, 0.5339], ["O", "1a", 0.5078, 0.4574, 0.0699], ["O", "1a", 0.6213, 0.1138, 0.4898], ["O", "1a", 0.9969, 0.9389, 0.4874]], "relaxed_in": "r²SCAN", "starting_structure": "a calculated one from the Alexandria database"}, "values": {"powder_d_pm_per_V": 2.92, "largest_d_with_pump_and_harmonic_polarised_alike_pm_per_V": 5.09, "light_polarised_for_that_d": "at θ = 89° from z and φ = −118° from x", "d_pm_per_V": {"d12": -3.49, "d11": 2.58, "d22": -2.03, "d23": 1.85, "d13": 1.44, "d31": -1.34, "d33": 0.77, "d32": 0.62, "d16": -0.21, "d14": -0.1}, "refractive_indices_for_light_polarised": {"at θ = 35° from z and φ = 96° from x": 2.05, "at θ = 57° from z and φ = −104° from x": 2.077, "at θ = 81° from z and φ = −8° from x": 2.103}, "miller_ratio_pm_per_V": 0.08}, "ground_state": {"method": "r²SCAN", "program": "dft", "energy_above_hull_meV_per_atom": 87, "magnetic_order": "none"}, "notes_on_the_results": {"notes": ["Miller's ratio is the powder's d over the cube of the mean linear susceptibility. The run bounds its own numerical error at 0.01 pm/V in an entry of d."]}, "run_times": {"this_property": ["r²SCAN DFPT Raman tensors and χ⁽²⁾ with their ground state (10 atoms, 3×3×3 k-mesh, 5×5×5 k-mesh for the density and further k-points of its own for the field's response): 29 s on 16 vCPUs (AMD EPYC)."]}}